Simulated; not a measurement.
{"series": "Mn on Ga's site in β-Ga2O3, at each charge, as a scatterer of heat", "what_changes": "the charge", "about": "These values are gathered from the members' own records, and the series may have further members that aren't given here. A pair of members is compared in the methods that have both. The methods disagree on it if two put it in opposite orders, each by more than any stated margin, and it's otherwise too close to tell if one is within that margin. Signs are counted likewise. A percentage is null where the mean size is within the margin. Agreement between methods doesn't show that they're right.", "quantities": [{"quantity": "the thermal resistivity that 1e20 defects per cm³ add at 300 K, in m K/kW", "methods_and_checks": ["Each value is from VASP's force constants in that method, our T-matrix for one defect, and phono3py's Boltzmann equation, with our own sum over the three lowest branches. HSE06 and PBEsol take part of their force constants from r²SCAN, so the three aren't independent. Scattering by free carriers is left out, and for dopants that give them the measured added resistivity is typically four times r²SCAN's. For other impurities r²SCAN's is typically off by a factor of 1.6, either way. Both missed our pass mark of 1.5. Defects nearly always lower the conductivity, so the tally of signs says little here."], "members": [{"member": "a charge of +1", "note": "It's at 4i (0.3412, 0, 0.1853).", "r²SCAN": 2.57, "HSE06": 2.72, "PBEsol": 2.84}, {"member": "a charge of 0", "note": "It's at 4i (0.3412, 0, 0.1853).", "r²SCAN": 4.39, "HSE06": 2.71, "PBEsol": 2.84}], "agreement": {"all methods": {"on_each_member's_sign": {"agree": 2, "disagree": 0}, "on_each_pair's_order": {"agree": 0, "disagree": 1}}, "HSE06 against r²SCAN": {"on_each_member's_sign": {"agree": 2, "disagree": 0}, "on_each_pair's_order": {"agree": 0, "disagree": 1}, "mean_difference": -0.765, "mean_absolute_difference_as_percent_of_the_mean_size": 26.3, "mean_absolute_difference_in_changes_between_members_as_percent_of_their_mean_size": 100.5}, "PBEsol against r²SCAN": {"on_each_member's_sign": {"agree": 2, "disagree": 0}, "on_each_pair's_order": {"agree": 0, "disagree": 0, "too_close_to_tell": 1}, "mean_difference": -0.64, "mean_absolute_difference_as_percent_of_the_mean_size": 26.1, "mean_absolute_difference_in_changes_between_members_as_percent_of_their_mean_size": 100.0}}}, {"quantity": "the fall in the conductivity, as a mean over directions, at 300 K with 1e20 defects per cm³, in per cent", "methods_and_checks": ["Each value is from VASP's force constants in that method, our T-matrix for one defect, and phono3py's Boltzmann equation, with our own sum over the three lowest branches. HSE06 and PBEsol take part of their force constants from r²SCAN, so the three aren't independent. Scattering by free carriers is left out, and for dopants that give them the measured added resistivity is typically four times r²SCAN's. For other impurities r²SCAN's is typically off by a factor of 1.6, either way. Both missed our pass mark of 1.5. Defects nearly always lower the conductivity, so the tally of signs says little here."], "members": [{"member": "a charge of +1", "note": "It's at 4i (0.3412, 0, 0.1853).", "r²SCAN": 4.7, "HSE06": 4.3, "PBEsol": 4.7}, {"member": "a charge of 0", "note": "It's at 4i (0.3412, 0, 0.1853).", "r²SCAN": 7.7, "HSE06": 4.3, "PBEsol": 4.7}], "agreement": {"margin": 1.0, "all methods": {"on_each_member's_sign": {"agree": 2, "disagree": 0}, "on_each_pair's_order": {"agree": 0, "disagree": 0, "too_close_to_tell": 1}}, "HSE06 against r²SCAN": {"on_each_member's_sign": {"agree": 2, "disagree": 0}, "on_each_pair's_order": {"agree": 0, "disagree": 0, "too_close_to_tell": 1}, "mean_difference": -1.9, "mean_absolute_difference_as_percent_of_the_mean_size": 30.6, "mean_absolute_difference_in_changes_between_members_as_percent_of_their_mean_size": 100.0}, "PBEsol against r²SCAN": {"on_each_member's_sign": {"agree": 2, "disagree": 0}, "on_each_pair's_order": {"agree": 0, "disagree": 0, "too_close_to_tell": 1}, "mean_difference": -1.5, "mean_absolute_difference_as_percent_of_the_mean_size": 24.2, "mean_absolute_difference_in_changes_between_members_as_percent_of_their_mean_size": 100.0}}}, {"quantity": "the guest's mean stiffness against being moved alone, as a change in per cent from that of the atom that it replaces", "methods_and_checks": ["Each value is from VASP's force constants in that method, our T-matrix for one defect, and phono3py's Boltzmann equation, with our own sum over the three lowest branches. HSE06 and PBEsol take part of their force constants from r²SCAN, so the three aren't independent. Scattering by free carriers is left out, and for dopants that give them the measured added resistivity is typically four times r²SCAN's. For other impurities r²SCAN's is typically off by a factor of 1.6, either way. Both missed our pass mark of 1.5."], "members": [{"member": "a charge of +1", "note": "It's at 4i (0.3412, 0, 0.1853).", "r²SCAN": 59.0, "HSE06": 69.0, "PBEsol": 64.0}, {"member": "a charge of 0", "note": "It's at 4i (0.3412, 0, 0.1853).", "r²SCAN": 15.0, "HSE06": 22.0, "PBEsol": 18.0}], "agreement": {"margin": 2.0, "all methods": {"on_each_member's_sign": {"agree": 2, "disagree": 0}, "on_each_pair's_order": {"agree": 1, "disagree": 0}}, "HSE06 against r²SCAN": {"on_each_member's_sign": {"agree": 2, "disagree": 0}, "on_each_pair's_order": {"agree": 1, "disagree": 0}, "mean_difference": 8.5, "mean_absolute_difference_as_percent_of_the_mean_size": 23.0, "mean_absolute_difference_in_changes_between_members_as_percent_of_their_mean_size": 6.8}, "PBEsol against r²SCAN": {"on_each_member's_sign": {"agree": 2, "disagree": 0}, "on_each_pair's_order": {"agree": 1, "disagree": 0}, "mean_difference": 4.0, "mean_absolute_difference_as_percent_of_the_mean_size": 10.8, "mean_absolute_difference_in_changes_between_members_as_percent_of_their_mean_size": 4.5}}}]}